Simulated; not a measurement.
{"formula": "LaYGa2", "space_group": "Amm2", "property": "optical response and colour of a metal", "method": {"name": "r²SCAN", "program": "dft", "known_error": "In our tests on 21 metals, its reflectance near 633 nm missed the measured one by 4 percentage points in the median, but by 19 to 28 in copper, TiN and AuAl₂, and in an earlier test by 38 in VN."}, "notes": ["The spectrum is that of independent particles, without local fields or spin–orbit coupling. The free electrons' damping isn't calculated, but taken as 0.1 eV. The transitions between bands are smeared by 0.1 eV, and their lifetimes, which would smooth peaks and dips, are left out.", "A reflectance is a flat surface's at normal incidence, and the colour is that of its mirror reflection in daylight. They and ε are means over polarisations. The film is free-standing and has that mean ε, and the sunlight is AM1.5G. The sphere is far smaller than the wavelength, and a value for a range is a mean over photon energy.", "r²SCAN misplaces the f levels of La, so the transitions from or to them are unreliable.", "The lowest plasmon is taken as the first energy at which ε₁ rises through zero with an ε₂ under 2, or under 5 if that zero is sharp. The strongest peak of energy loss can lie far higher. Over 8 eV ε₁ often grazes zero, so the plasmon can be many eV wide, and another zero could have counted. Its energy hasn't been tested against measurement."], "values": {"unscreened_plasma_energy_of_free_electrons_eV": 2.3, "least_unscreened_plasma_energy_over_polarisations_eV": 2.06, "polarisation_of_plasmon_and_onset": "along a", "lowest_plasmon_eV": 12.74, "interband_onset_eV": null, "reflectance_percent": {"450 nm": 48, "550 nm": 50, "633 nm": 49, "650 nm": 48}, "permittivity_at_633_nm": {"ε1": 5.2, "ε2": 19}, "interband_ε2": {"0.5 eV": 31, "0.75 eV": 27, "1 eV": 32, "1.25 eV": 22, "1.5 eV": 18, "2 eV": 19, "3 eV": 12, "5 eV": 9.4}, "colour_CIELAB": {"L*": 76, "a*": 0, "b*": 1, "C*": 1}, "sunlight_absorbed_by_an_opaque_piece_percent": 49, "daylight_through_a_10_nm_film_percent": 26, "width_of_hyperbolic_range_eV": 0.0, "absorption_of_a_small_sphere_in_water_um2_per_um3": {"400 to 700 nm": 16, "700 to 1350 nm": 5.8}, "mean_interband_ε2_from_800_to_2500_nm": 26}, "structure": {"cell": {"a": 4.156, "b": 4.465, "c": 11.285}, "sites": [["La", "2a", 0, 0, 0], ["Y", "2b", 0.5, 0, 0.2732], ["Ga", "2a", 0, 0, 0.7169], ["Ga", "2b", 0.5, 0, 0.5758]], "relaxed_in": "r²SCAN", "starting_structure": "a calculated one from the Open Quantum Materials Database"}, "ground_state": {"method": "r²SCAN", "program": "dft", "energy_above_hull_meV_per_atom": 20, "magnetic_order": "none"}, "notes_on_the_results": {"notes": ["The free electrons' plasma energy is 2.30 eV (2.5 along a, 2.3 along b and 2.1 along c). The plasmon is given for light polarised along a, where the crystal conducts best. That polarisation's ε₁ first rises through zero at 0.32 eV, but with an ε₂ of 61 that is too damped to count as a plasmon. The lowest zero that is sharp, or has little loss, is the plasmon at 12.74 eV.", "Up to 8 eV, the mean ε₂ of the transitions between bands has a local peak of 11 at 5.2 eV. For light polarised along a, the ε₂ of the transitions between bands is already over 1 at 0.3 eV, the lowest energy that is looked at, so no onset is given. A clear window, in which it stays under 1 just above the plasmon, is looked for only where the plasmon lies under 5 eV.", "At 633 nm, depending on the polarisation, it reflects 45% along a, 50% along b and 52% along c, a contrast of 7 points.", "Between 0.5 and 5 eV, a small sphere of it in water absorbs with its most prominent peak at 3.44 eV, where its cross-section for each volume is 45 μm² per μm³ and ε is −1.9 + 6.4i for the polarisation that absorbs most. The sphere's plasmon needs ε₁ near −3.5 and a small ε₂.", "From 4.61 eV to 5.26 eV, ε₁ is negative for one polarisation and positive for another, and that is the widest of several such stretches. But to count as hyperbolic it has to be larger in size than ε₂ in both, and no such range is 0.05 eV wide. Within that stretch it comes nearest at 4.88 eV, where ε is −1.9 + 9.2i along a, 2.4 + 10i along b and −0.09 + 10i along c."]}, "run_times": {"this_property": ["r²SCAN single point with independent-particle optics (4 atoms, 576 k-points, 288-point k-mesh for the optics, 72 bands, k·p interpolation between the k-points): 56 s on 4 vCPUs (AMD EPYC)."]}}